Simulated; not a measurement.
{"formula": "Fr2OsCl6", "space_group": "Fm-3m", "property": "effective masses", "method": {"name": "r²SCAN+rVV10 without spin–orbit coupling or phonons, as the bare bands' conductivity masses, averaged over each edge's carriers at 300 K", "program": "The DFT code and BoltzTraP2 26.3.1"}, "notes": ["The distance to the next band is the least at one k-point, among the states within 0.1 eV of the edge.", "The masses are averaged over magnetic domains.", "A density-of-states mass is that of one band with both spins which would hold as many carriers.", "Spin–orbit coupling on its heavy atoms can change the masses markedly.", "The moments are held in their order, which a real crystal may have lost at 300 K. Another order, even of nearly the same energy, can halve or double a heavy mass.", "Coordinates of k are in the reciprocal axes of the conventional cell.", "The remaining notes are on the crystal's structure and ground state.", "Nearly all the compounds of Fr from which the hull is built are copies of like elements' compounds, so a missing competing phase is likelier than usual.", "Without a U, the gap in r²SCAN+rVV10 of a compound with moments on an open d shell can be several times too narrow.", "r²SCAN+rVV10 can choose the wrong magnetic order, or give one to a crystal that really has none."], "caution": "Some of these results are doubtful; see the notes after them.", "structure": {"cell": {"a": 10.289}, "sites": [["Fr", "8c", 0.25, 0.25, 0.25], ["Os", "4a", 0, 0, 0], ["Cl", "24e", 0.2281, 0, 0]], "relaxed_in": "r²SCAN+rVV10", "starting_structure": "a guess, made by putting other elements into another crystal's structure, with its cell estimated from like compounds, by learned potentials and a fit to DFT's volumes"}, "values": {"electron_mass_mₑ": 11, "electron_density_of_states_mass_mₑ": 10, "effective_density_of_conduction_states_at_300_K_per_cm3": 8.3e+20, "conduction_bottom_at": "near k = (0.55, 0.29, 0.26)", "distance_to_the_next_conduction_band_of_its_spin_eV": 0.0, "distance_to_the_conduction_bottom_of_the_other_spin_eV": 1.57, "hole_mass_mₑ": 13, "hole_density_of_states_mass_mₑ": 12, "effective_density_of_valence_states_at_300_K_per_cm3": 1.1e+21, "valence_top_at": "near k = (0.52, 0.52, 0)", "distance_to_the_next_valence_band_of_its_spin_eV": 1.72, "distance_to_the_valence_top_of_the_other_spin_eV": 0.5}, "ground_state": {"method": "r²SCAN+rVV10", "program": "dft", "energy_above_hull_meV_per_atom": 0, "magnetic_order": "ferromagnetic"}, "notes_on_the_results": {"notes": ["The valence band comes within 0.02 eV of its top at a point near k = (0.55, 0.29, 0.26) too.", "The gap of these bands, 0.42 eV, is well under HSE06's, 1.60, so their edges may be other states than the real ones, or have other shapes.", "The remaining notes are on the crystal's structure and ground state.", "A distortion to a lower symmetry shifts atoms by up to 0.01 Å, which is averaged out in the structure that is given.", "The ground state leaves out spin–orbit coupling, which is strong on Os, and can change or remove the moments, and with them the order and any gap.", "By the formula's charges, its Os has four 5d electrons, and in an octahedron spin–orbit coupling usually leaves such an ion with no moment (J = 0). So the real crystal may well have no moments on Os, and no order of them. In our tests K₂OsBr₆ and Ba₂YIrO₆ kept their moments even with the coupling, though both are really non-magnetic (Warzanowski et al., doi:10.1103/PhysRevB.108.125120, 2023; and Hammerath et al., arXiv:1707.06027, 2017)."], "on_the_method": {"known_error": "We have no test on magnets or on bands as narrow as its electrons' and holes', whose masses depend strongly on the functional, and whose real carriers often hop as small polarons."}}, "run_times": {"this_property": ["r²SCAN+rVV10 single point with band energies, 5 runs (9 atoms, 5×5×5 k-mesh, spin-polarised): from 15 s (bands at 43 k-points) to 62 s (bands at 320 k-points) on 16 vCPUs, summing to 3.1 min.", "r²SCAN+rVV10 single point with band energies (9 atoms, 5×5×5 k-mesh, bands at 2 k-points, spin-polarised): 63 s on 4 vCPUs (Intel Xeon).", "BoltzTraP2, band interpolation and Boltzmann transport (9 atoms, 3 bands, 219 irreducible k-points): 6 s on 4 vCPUs (AMD EPYC).", "Together these used 55 vCPU-minutes."]}}